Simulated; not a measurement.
{"formula": "Rb3AuTe2", "space_group": "R-3c", "property": "orbital make-up of the electronic states", "method": {"name": "r²SCAN+rVV10, with Löwdin's projections of the states", "program": "our DFT code", "known_error": "In our tests on 61 crystals, our DFT code and VASP agreed within 0.05 eV on a centre and 1 point on a share nine times in ten, but another choice of orbitals often changes a share by 10 to 60% of itself, and typically moves a centre by 0.1 eV, or by 0.3 for an early metal's d and 0.7 for a metal's p."}, "notes": ["Our DFT code projects the states on free atoms' orbitals, made orthogonal by Löwdin's method, and our own script averages over energy, so counts and shares are approximate.", "A shell's centre is the mean energy of the middle 80% of its filled states, over all its element's atoms, and its marks are the means around their 10% and 90% points. Its count includes its share of the bonds, so a formally empty shell has one too.", "Energies are from the valence-band top, and states are counted down to −12 eV, or −17 for Rb 4p, Te 5s and Te 5p. A shell may have gaps between its marks, so its centre is a mean and needn't be a level. Weight in a distant band can pull a mark far out, and the centre too.", "The shares of the highest filled and the lowest empty state are means over any states that are degenerate with them. Those within 0.3 eV can differ, since a flatter band nearby can outweigh that state.", "These states are calculated without spin–orbit coupling, which would split Au 5d, Rb 4p and Te 5p.", "The remaining notes are on the crystal's structure and ground state.", "The gap in r²SCAN+rVV10 is typically 20 to 30% too narrow, by our tests.", "With spin–orbit coupling a gap in r²SCAN+rVV10 is usually too narrow, so it needn't be nearer the real one than the gap without."], "caution": "Some of these results are doubtful; see the notes after them.", "structure": {"cell": {"a": 9.839, "c": 19.307}, "sites": [["Rb", "18e", 0.2979, 0, 0.25], ["Au", "6b", 0, 0, 0], ["Te", "12c", 0, 0, 0.1346]], "relaxed_in": "r²SCAN+rVV10", "starting_structure": "a calculated one from the Alexandria database"}, "values": {"filled_shells": {"Rb 4p": {"electrons_per_atom": 6.0, "centre_eV": -10.93, "lower_mark_eV": -11.1, "upper_mark_eV": -10.7}, "Au 5d": {"electrons_per_atom": 9.8, "centre_eV": -2.95, "lower_mark_eV": -3.7, "upper_mark_eV": -2.0}, "Te 5s": {"electrons_per_atom": 1.8, "centre_eV": -9.58, "lower_mark_eV": -10.6, "upper_mark_eV": -8.0}, "Te 5p": {"electrons_per_atom": 5.1, "centre_eV": -0.85, "lower_mark_eV": -3.1, "upper_mark_eV": -0.1}}, "shares_within_0.3_eV_of_the_valence_band_top_percent": {"Te 5p": 83, "Au 5d": 11, "the rest": 6}, "shares_within_0.3_eV_of_the_conduction_band_bottom_percent": {"Te 5s": 18, "Te 5p": 16, "Au 5d": 7, "the rest": 59}, "shares_of_the_highest_filled_state_percent": {"Te 5p": 86, "Au 5d": 11, "the rest": 3}, "shares_of_the_lowest_empty_state_percent": {"Te 5s": 21, "Te 5p": 13, "Au 5d": 8, "the rest": 58}}, "ground_state": {"method": "r²SCAN+rVV10", "program": "our DFT code", "energy_above_hull_meV_per_atom": 0, "magnetic_order": "none"}, "notes_on_the_results": {"notes": ["The highest energy at which Rb 4p holds most of the states is −10.78 eV, and the next band begins 0.70 eV above that.", "The rest of the states lies in shells that aren't named, such as most elements' outer s, or in no orbital, as between the atoms. At the conduction-band bottom it is so large that the named shells are a poor description. Most metals' empty p shells aren't projected on, so their neighbours' counts and shares take in part of that weight."]}, "run_times": {"this_property": ["Our DFT code, r²SCAN+rVV10 single point with density of states (12 atoms, 4×4×4 k-mesh, 7×7×7 k-mesh for the density of states): 45 s on 16 vCPUs (Intel Xeon)."]}}